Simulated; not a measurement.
{"formula": "Nd2AlGe6", "space_group": "C2/m", "property": "Bader charges", "method": {"name": "r²SCAN, with Bader's analysis of the density", "program": "our DFT code", "known_error": "In our tests on ten compounds of lanthanides with 4f in the core, our DFT code's charge on the lanthanide was 0.03 to 0.08 e higher than VASP's, and no other element's differed by more."}, "notes": ["Sites are numbered by element in the order of the structure's list, and are given only where an element's atoms differ by 0.05 e or more.", "A Bader charge is not an oxidation state: in a salt it's usually smaller, and in an alloy it also counts how the atoms share the space.", "Our own script averages the atoms' charges, and gives any maximum of the density on a bond between two like atoms of a non-metal or metalloid to those atoms.", "Electrons between the atoms, as in an electride, count as an atom's unless the density has a maximum there.", "The remaining notes are on the crystal's structure and ground state.", "Nd is calculated as trivalent, with its 4f electrons held in the core, so their moment and levels are left out. Its PAW file is pslibrary's, regenerated with an added f projector that was set by agreement with VASP."], "structure": {"cell": {"a": 8.342, "b": 8.725, "c": 10.712, "beta": 101.71}, "sites": [["Nd", "8j", 0.0873, 0.2474, 0.3365], ["Al", "4i", 0.1988, 0, 0.8044], ["Ge", "4i", 0.0706, 0, 0.1137], ["Ge", "4i", 0.1457, 0, 0.5627], ["Ge", "4i", 0.3631, 0, 0.418], ["Ge", "4i", 0.4898, 0, 0.1143], ["Ge", "8j", 0.2191, 0.288, 0.8859]], "relaxed_in": "r²SCAN", "starting_structure": "a calculated one from the Materials Project"}, "values": {"mean_charges_e": {"Nd": 1.46, "Al": 1.64, "Ge": -0.76}, "charges_of_unlike_sites_e": {"Ge1": -0.62, "Ge2": -1.34, "Ge3": -0.86, "Ge4": -0.62, "Ge5": -0.56}, "mean_basin_volumes_Å3": {"Nd": 20.6, "Al": 8.8, "Ge": 23.5}}, "ground_state": {"method": "r²SCAN", "program": "our DFT code", "energy_above_hull_meV_per_atom": 21, "magnetic_order_without_4f_moments": "none"}, "run_times": {"this_property": ["Our DFT code, r²SCAN single point with Bader charges (18 atoms, 240 k-points): 40 s on 16 vCPUs (AMD EPYC)."]}}